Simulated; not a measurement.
{"case": "Al in place of Si at the interface of β-Si₃N₄ on Si(111)", "method": "The results below are calculated by density functional theory, and not measured. Each follows the name of its functional. The learned potential PET-MAD relaxed 276 starting structures. From its lowest, undistorted sites and displacements of the best, r²SCAN in our DFT code (PAW, 500 eV, Gaussian smearing of 0.1 eV) relaxed 29 to 0.02 eV/Å on a shifted 3×3 k-mesh, and gave the listed sites' values on 6×6. The slab has a dipole correction. Its two ends are held, at the distance that PET-MAD's relaxation or else the clean cell gave, unless r²SCAN's stress across it was over 0.3 GPa and so reset that. HSE06, also in our DFT code, ran on the whole cell at r²SCAN's structures. Its value is its difference from r²SCAN on 3×3, added to r²SCAN's. Taking that on 2×2 instead moves the energies and shifts that are given by up to 0.01 eV. Band edges are the bulk crystal's in the same functional, placed in the cell by the potential at its atoms. For the lower density, only each region's lowest site, and any undistorted rival of a distorted one, were relaxed again by r²SCAN in a wider cell, with spin where they had it and values on 3×3. The meshes leave a change of under about 0.03 eV between the densities unresolved. A site has spin only where a moment is given. Nothing has spin–orbit coupling.", "check_against_measurements": "This method failed its check against measurements: at Si/SiO₂, r²SCAN missed six segregation energies from silicon's interior by 0.46 eV (root mean square), binding all five donors and acceptors 0.4 to 0.5 eV too weakly, and HSE06 did no better. Four energies that involve the oxide's interior put the dopant 2.5 to 4.6 eV too high there, and five potential steps missed measured changes in the band offset, mostly at unknown densities of dopant, by 1.06 eV, against 0.64 eV for guessing no change. No measurement tested the offsets themselves, which site is lowest, or any interface but SiO₂ on Si and on SiC.", "numerical_checks": "In 13 cases at insulators, r²SCAN single points in VASP came within 0.06 eV of our DFT code's for one segregation energy each and any shift, and a finer k-mesh moved those by up to 0.03 eV. A longer search found one lower site for that energy, of N by 0.18 eV, and a form of Se in Si that only a dense sheet can take.", "limits": "This is one ordered interface at 0 K, with one dopant atom in each cell. It has no steps, dislocations, vacancies, clusters or second phases, which can dominate a real sample, and nothing tests whether so much of the dopant would dissolve.", "interface": "Calculated figures here are r²SCAN's, unless another method is named. The slab has 32 Å of Si(111), at r²SCAN's lattice constant (a = 5.444 Å), under 14 Å of β-Si₃N₄. The β-Si₃N₄ is stretched by 1.2% in the plane. It is a (0001) film, with one cell on 2×2 of silicon's, and three more Si and two more N atoms join the two crystals. No bond dangles, and hydrogen closes both outer faces. The cell has six Si atoms that bond both to N and to the semiconductor, with which they are counted. They lie over 3.2 Å of height, and of them one has one N neighbour, two have two N neighbours and three have three N neighbours. Five N atoms each bridge two or three of them. The joint is strained, with Si–Si bonds of 2.29 to 2.52 Å and distorted angles, so a dopant can gain by easing it. Joints of 16 compositions were annealed by switching bonds under a model of springs. The learned potential PET-MAD picked and annealed eight fully bonded ones, and this was the lowest of those in r²SCAN, by 0.54 eV a cell. It is a model, and not a measured structure. It was relaxed in r²SCAN with its top free, and its outer atoms at both ends are held from then on. Two dozen coolings of 3 ps with PET-MAD, which began at 700 to 1900 K, all returned to it.", "definitions": "The segregation energy is that of the cell with Al on the lowest site found at the interface, less that with it on the lowest found in one side's interior, both in place of Si. It is negative where the dopant prefers the interface, which reaches from about 4.0 Å under the boundary to 2.8 Å over it. The boundary is the height at which Si, below, meets β-Si₃N₄. The energies in sites count from that lowest site at the interface. Every cell is neutral and has one dopant, so in an interior too the dopants form a sheet. Its carriers can pass to the other side, 1 to 2 nm away, so that reference isn't a bulk crystal's at a set Fermi level. The shift, or potential step, is the rise that the dopant gives to the bands of β-Si₃N₄ against those of Si, from the electrostatic potential at each side's deep atoms. An offset is the edge of β-Si₃N₄ less that of Si. Al was also tried in place of N or as an interstitial, with DFT only where the potential put that near the lowest. Sites that replace different atoms are compared at the chemical potentials that the crystals Si and Si₃N₄ set.", "warnings": ["Some of these results are doubtful; see the notes after them."], "dopant_density_in_1e14_per_cm2": 1.95, "segregation_energy_eV": {"from the interior of Si": {"r2SCAN": -1.09, "HSE06": -1.1}, "from the interior of β-Si₃N₄": {"r2SCAN": null, "HSE06": null}}, "potential_step_eV": {"r2SCAN": 0.28, "HSE06": 0.23}, "lowest_site_at_the_interface": {"relaxed_in": "r2SCAN", "place": "the first atomic layer of Si", "sort": "in place of Si", "height_over_the_boundary_A": -2.5, "neighbours": "1 N at 1.90 Å and 3 Si at 2.45 to 2.66 Å", "replaces_atom": 4}, "partition_energy_eV": {"inside β-Si₃N₄ less inside Si": {"r2SCAN": null, "HSE06": null}}, "band_offsets_eV": {"r2SCAN": {"clean": {"valence": -1.01, "conduction": 3.31}}, "HSE06": {"clean": {"valence": -1.31, "conduction": 3.44}}}, "at_a_lower_density_in_r2SCAN": {"dopant_density_in_1e14_per_cm2": 0.49, "segregation_energy_eV": {"from the interior of Si": -1.0, "from the interior of β-Si₃N₄": null}, "potential_step_eV": 0.22, "neighbours_at_the_interface": "1 N at 1.91 Å and 3 Si at 2.45 to 2.57 Å"}, "sites": [{"relaxed_in": "r2SCAN", "place": "the interior of Si", "sort": "in place of Si", "height_over_the_boundary_A": -15.3, "neighbours": "4 Si at 2.42 to 2.43 Å", "replaces_atom": 34, "counts_as_the_interface": false, "energy_eV": {"r2SCAN": 1.09, "HSE06": 1.1}}, {"relaxed_in": "r2SCAN", "place": "the sixth atomic layer of Si", "sort": "in place of Si", "height_over_the_boundary_A": -9.0, "neighbours": "4 Si at 2.43 to 2.45 Å", "replaces_atom": 20, "counts_as_the_interface": false, "energy_eV": {"r2SCAN": 1.02}, "raises_the_upper_ends_levels_against_the_lowers_by_eV": {"r2SCAN": 0.23}}, {"relaxed_in": "r2SCAN", "place": "the third atomic layer of Si", "sort": "in place of Si", "height_over_the_boundary_A": -3.4, "neighbours": "4 Si at 2.42 to 2.55 Å", "replaces_atom": 5, "counts_as_the_interface": true, "energy_eV": {"r2SCAN": 0.73}, "potential_step_eV": {"r2SCAN": 0.26}}, {"relaxed_in": "r2SCAN", "place": "the first atomic layer of Si", "sort": "in place of Si", "height_over_the_boundary_A": -2.5, "neighbours": "1 N at 1.90 Å and 3 Si at 2.45 to 2.66 Å", "replaces_atom": 4, "counts_as_the_interface": true, "energy_eV": {"r2SCAN": 0.0, "HSE06": 0.0}, "potential_step_eV": {"r2SCAN": 0.28, "HSE06": 0.23}}, {"relaxed_in": "r2SCAN", "place": "the first atomic layer of Si", "sort": "in place of Si", "height_over_the_boundary_A": -0.7, "neighbours": "2 N at 1.85 to 2.00 Å and 3 Si at 2.40 to 2.66 Å", "replaces_atom": 161, "largest_move_of_another_atom_A": 0.7, "counts_as_the_interface": true, "energy_eV": {"r2SCAN": 0.42}, "potential_step_eV": {"r2SCAN": -0.09}}, {"relaxed_in": "r2SCAN", "place": "the interface", "sort": "in place of Si", "height_over_the_boundary_A": 0.5, "neighbours": "4 N at 1.84 to 1.87 Å", "replaces_atom": 88, "moment_muB": {"r2SCAN": 0.9}, "counts_as_the_interface": true, "energy_eV": {"r2SCAN": 0.5}, "potential_step_eV": {"r2SCAN": 0.92}}, {"relaxed_in": "r2SCAN", "place": "the first atomic layer of Si", "sort": "in place of Si", "height_over_the_boundary_A": 0.7, "neighbours": "3 N at 1.80 to 1.84 Å and 1 Si at 2.55 Å", "replaces_atom": 87, "moment_muB": {"r2SCAN": 1.0}, "counts_as_the_interface": true, "energy_eV": {"r2SCAN": 0.61}, "potential_step_eV": {"r2SCAN": 0.58}}, {"relaxed_in": "r2SCAN", "place": "the interior of β-Si₃N₄", "sort": "in place of Si", "height_over_the_boundary_A": 6.4, "neighbours": "4 N at 1.84 to 1.85 Å", "replaces_atom": 116, "counts_as_the_interface": false, "energy_eV": {"r2SCAN": 1.19}, "raises_the_upper_ends_levels_against_the_lowers_by_eV": {"r2SCAN": 1.11}}], "change_in_an_electrons_potential_energy": {"about": "In r²SCAN, with the dopant on that lowest site: the median over the other atoms in slices of 4 Å, against the deep atoms of Si.", "height_over_the_boundary_A": [-31, -26, -22, -18, -14, -9, -6, -2, 2, 6, 10, 13], "eV": [-0.01, 0.0, 0.0, 0.01, 0.03, 0.05, 0.08, 0.25, 0.27, 0.28, 0.28, 0.28]}, "why_null": ["For r²SCAN's segregation energy from β-Si₃N₄, HSE06's segregation energy from β-Si₃N₄, r²SCAN's partition energy, HSE06's partition energy and the lower density's energy from β-Si₃N₄: inside β-Si₃N₄ the dopant trades charge with Si, so that its energy there is largely that of charging the slab, and depends on its depth."], "structures": {"about": "Cartesian positions in Å, both relaxed in r²SCAN. The doped one has the lowest site at the interface, and began from PET-MAD's relaxed structure. Atoms count from 1.", "cell": [[7.6995, 0.0, 0.0], [-3.8497, 6.668, 0.0], [0.0, 0.0, 61.1867]], "boundary_z": 39.87, "held_atoms": [73, 74, 75, 76, 77, 78, 79, 80, 81, 82, 83, 84, 141, 142, 143, 144, 145, 146, 147, 148, 149, 150, 151, 152, 153, 154, 155, 156, 157, 158, 159, 160], "clean": ["Si 3.750 6.502 36.898", "Si 1.834 3.256 37.128", "Si -1.884 3.463 36.876", "Si 4.065 0.422 37.295", "Si 0.085 4.709 36.473", "Si 3.756 4.308 36.188", "Si 5.876 1.226 36.055", "Si 1.916 1.044 36.370", "Si 0.034 4.540 34.046", "Si 3.810 4.381 33.852", "Si 5.803 1.128 33.760", "Si 1.950 1.069 33.980", "Si 3.827 2.180 33.062", "Si 1.927 5.553 33.076", "Si -1.929 5.529 33.172", "Si 0.065 2.290 33.196", "Si 3.839 2.201 30.722", "Si 1.928 5.550 30.732", "Si -1.918 5.542 30.802", "Si 0.041 2.255 30.815", "Si 0.018 0.019 30.022", "Si 1.936 3.336 29.940", "Si -1.910 3.323 30.006", "Si -0.007 6.646 29.961", "Si 0.014 0.008 27.652", "Si 1.931 3.332 27.596", "Si -1.912 3.328 27.642", "Si -0.001 6.655 27.609", "Si 0.001 4.437 26.823", "Si 3.866 4.452 26.853", "Si 5.783 1.106 26.852", "Si 1.930 1.107 26.827", "Si 0.003 4.440 24.470", "Si 3.862 4.448 24.491", "Si 5.783 1.108 24.491", "Si 1.929 1.107 24.473", "Si 3.858 2.223 23.704", "Si 1.933 5.554 23.701", "Si -1.920 5.554 23.686", "Si 0.004 2.217 23.690", "Si 3.857 2.222 21.344", "Si 1.932 5.554 21.342", "Si -1.921 5.554 21.332", "Si 0.004 2.219 21.334", "Si -3.846 6.665 20.548", "Si 1.930 3.332 20.555", "Si -1.921 3.331 20.549", "Si 3.856 -0.001 20.555", "Si -3.847 6.666 18.192", "Si 1.929 3.332 18.197", "Si -1.921 3.332 18.193", "Si 3.855 -0.001 18.197", "Si 0.004 4.444 17.411", "Si 3.853 4.443 17.407", "Si 5.778 1.110 17.407", "Si 1.929 1.110 17.410", "Si 0.003 4.444 15.053", "Si 3.852 4.444 15.051", "Si 5.777 1.110 15.050", "Si 1.928 1.110 15.052", "Si 3.852 2.222 14.265", "Si 1.927 5.556 14.265", "Si -1.923 5.556 14.266", "Si 0.002 2.222 14.266", "Si 3.851 2.222 11.908", "Si 1.926 5.556 11.908", "Si -1.924 5.556 11.909", "Si 0.001 2.222 11.909", "Si -3.849 6.668 11.123", "Si 1.925 3.334 11.122", "Si -1.924 3.334 11.123", "Si 0.001 6.668 11.123", "Si 0.000 0.000 8.771", "Si 1.925 3.334 8.771", "Si -1.925 3.334 8.771", "Si 3.850 0.000 8.771", "Si 0.000 4.445 7.985", "Si 3.850 4.445 7.985", "Si 5.775 1.111 7.985", "Si 1.925 1.111 7.985", "H 0.000 4.445 6.500", "H 3.850 4.445 6.500", "H 5.775 1.111 6.500", "H 1.925 1.111 6.500", "N -0.601 5.926 40.351", "Si 1.660 0.026 40.510", "Si -0.329 4.212 40.524", "Si 4.643 0.295 40.396", "N 1.841 1.785 40.520", "N -1.924 3.444 40.427", "N 2.351 6.130 40.413", "N 3.290 3.790 41.828", "Si 4.868 3.040 41.846", "Si 3.110 5.524 41.881", "Si 1.897 2.754 41.949", "N 4.636 1.298 41.854", "N -2.985 6.196 41.982", "N 0.486 3.797 42.011", "N -0.580 5.993 43.371", "Si 1.681 0.035 43.406", "Si -0.401 4.257 43.404", "Si 4.672 0.362 43.332", "N 1.861 1.775 43.391", "N -1.989 3.513 43.326", "N 2.256 6.024 43.329", "N 3.257 3.786 44.790", "Si 4.857 3.077 44.784", "Si 3.063 5.522 44.795", "Si 1.855 2.746 44.830", "N 4.685 1.336 44.786", "N -3.041 6.238 44.834", "N 0.427 3.757 44.846", "N -0.599 6.004 46.270", "Si 1.652 0.035 46.279", "Si -0.407 4.268 46.277", "Si 4.655 0.375 46.244", "N 1.832 1.775 46.274", "N -2.002 3.548 46.244", "N 2.226 6.023 46.242", "N 3.245 3.786 47.701", "Si 4.844 3.085 47.691", "Si 3.049 5.521 47.696", "Si 1.842 2.749 47.714", "N 4.672 1.344 47.695", "N -3.055 6.238 47.717", "N 0.419 3.768 47.722", "N -0.608 6.008 49.181", "Si 1.641 0.042 49.166", "Si -0.417 4.271 49.164", "Si 4.650 0.377 49.149", "N 1.816 1.782 49.157", "N -2.011 3.550 49.142", "N 2.221 6.024 49.141", "N 3.239 3.787 50.614", "Si 4.837 3.082 50.588", "Si 3.050 5.524 50.590", "Si 1.830 2.755 50.600", "N 4.668 1.338 50.598", "N -3.054 6.247 50.609", "N 0.404 3.774 50.611", "N -0.613 6.010 52.189", "Si 1.636 0.048 52.069", "Si -0.424 4.271 52.068", "Si 4.649 0.376 52.059", "N 1.835 1.779 52.029", "N -2.022 3.577 52.020", "N 2.199 6.006 52.019", "N 3.236 3.788 53.620", "Si 4.842 3.139 53.479", "Si 2.994 5.503 53.480", "Si 1.870 2.722 53.487", "N 4.684 1.425 53.425", "N -3.141 6.222 53.433", "N 0.465 3.716 53.435", "H 5.633 3.572 54.653", "H 2.220 5.972 54.652", "H 1.851 1.821 54.662", "H 4.389 0.978 54.283", "H -2.613 6.195 54.294", "H 0.223 4.189 54.295", "Si 3.565 6.655 39.203", "Si 0.991 2.719 39.279", "Si 5.759 2.483 38.946", "N -0.389 1.714 38.982", "N 4.589 1.159 38.896"], "doped": ["Si 3.656 6.439 36.883", "Si 1.752 3.183 37.051", "Si -1.962 3.375 36.831", "Al 3.957 0.388 37.393", "Si -0.006 4.615 36.341", "Si 3.679 4.246 36.140", "Si 5.820 1.149 35.987", "Si 1.784 0.969 36.280", "Si -0.037 4.452 33.949", "Si 3.747 4.321 33.799", "Si 5.743 1.059 33.702", "Si 1.864 1.002 33.909", "Si 3.759 2.114 33.009", "Si 1.864 5.484 33.001", "Si -1.997 5.461 33.089", "Si -0.002 2.218 33.082", "Si 3.781 2.142 30.662", "Si 1.871 5.490 30.658", "Si -1.980 5.483 30.721", "Si -0.023 2.189 30.715", "Si -0.041 -0.046 29.930", "Si 1.881 3.276 29.864", "Si -1.973 3.264 29.924", "Si -0.064 6.589 29.890", "Si -0.038 -0.047 27.565", "Si 1.884 3.279 27.519", "Si -1.966 3.276 27.561", "Si -0.050 6.604 27.537", "Si -0.047 4.386 26.751", "Si 3.816 4.399 26.768", "Si 5.732 1.055 26.772", "Si 1.881 1.055 26.750", "Si -0.039 4.397 24.397", "Si 3.820 4.403 24.409", "Si 5.740 1.064 24.412", "Si 1.889 1.063 24.396", "Si 3.817 2.180 23.624", "Si 1.891 5.511 23.624", "Si -1.959 5.512 23.610", "Si -0.037 2.175 23.615", "Si 3.823 2.187 21.266", "Si 1.898 5.520 21.265", "Si -1.953 5.520 21.256", "Si -0.029 2.184 21.260", "Si -3.878 6.632 20.474", "Si 1.898 3.298 20.480", "Si -1.952 3.298 20.474", "Si 3.824 -0.034 20.478", "Si -3.871 6.640 18.118", "Si 1.904 3.306 18.122", "Si -1.946 3.306 18.118", "Si 3.830 -0.027 18.121", "Si -0.020 4.419 17.336", "Si 3.829 4.418 17.334", "Si 5.754 1.085 17.333", "Si 1.905 1.085 17.336", "Si -0.014 4.426 14.979", "Si 3.835 4.426 14.978", "Si 5.760 1.092 14.977", "Si 1.911 1.092 14.979", "Si 3.836 2.205 14.193", "Si 1.911 5.539 14.193", "Si -1.939 5.539 14.194", "Si -0.014 2.205 14.193", "Si 3.841 2.212 11.837", "Si 1.917 5.546 11.837", "Si -1.933 5.546 11.838", "Si -0.008 2.212 11.838", "Si -3.857 6.659 11.052", "Si 1.917 3.325 11.052", "Si -1.933 3.325 11.052", "Si -0.008 6.659 11.052", "Si 0.000 0.000 8.701", "Si 1.925 3.334 8.701", "Si -1.925 3.334 8.701", "Si 3.850 0.000 8.701", "Si 0.000 4.445 7.915", "Si 3.850 4.445 7.915", "Si 5.775 1.111 7.915", "Si 1.925 1.111 7.915", "H 0.000 4.445 6.430", "H 3.850 4.445 6.430", "H 5.775 1.111 6.430", "H 1.925 1.111 6.430", "N -0.594 5.950 40.340", "Si 1.658 0.040 40.500", "Si -0.319 4.236 40.519", "Si 4.649 0.335 40.425", "N 1.824 1.801 40.507", "N -1.909 3.473 40.432", "N 2.348 6.147 40.426", "N 3.297 3.802 41.823", "Si 4.879 3.062 41.851", "Si 3.115 5.535 41.884", "Si 1.901 2.769 41.939", "N 4.646 1.320 41.884", "N -2.978 6.208 41.976", "N 0.497 3.820 42.004", "N -0.571 6.008 43.370", "Si 1.688 0.048 43.401", "Si -0.390 4.273 43.402", "Si 4.683 0.376 43.347", "N 1.864 1.789 43.383", "N -1.978 3.530 43.331", "N 2.264 6.035 43.335", "N 3.267 3.794 44.790", "Si 4.867 3.088 44.787", "Si 3.073 5.531 44.797", "Si 1.863 2.756 44.827", "N 4.695 1.347 44.798", "N -3.032 6.248 44.831", "N 0.437 3.769 44.844", "N -0.591 6.012 46.270", "Si 1.660 0.043 46.277", "Si -0.398 4.277 46.277", "Si 4.664 0.383 46.250", "N 1.838 1.783 46.271", "N -1.993 3.558 46.247", "N 2.235 6.030 46.244", "N 3.251 3.791 47.701", "Si 4.851 3.092 47.693", "Si 3.056 5.526 47.697", "Si 1.848 2.754 47.713", "N 4.679 1.350 47.699", "N -3.048 6.244 47.715", "N 0.426 3.774 47.722", "N -0.604 6.012 49.182", "Si 1.646 0.045 49.165", "Si -0.412 4.274 49.165", "Si 4.655 0.380 49.150", "N 1.820 1.786 49.156", "N -2.006 3.554 49.144", "N 2.226 6.028 49.141", "N 3.241 3.789 50.614", "Si 4.839 3.084 50.588", "Si 3.052 5.525 50.590", "Si 1.832 2.757 50.600", "N 4.670 1.340 50.599", "N -3.052 6.250 50.608", "N 0.407 3.775 50.612", "N -0.613 6.010 52.189", "Si 1.636 0.048 52.069", "Si -0.424 4.271 52.068", "Si 4.649 0.376 52.059", "N 1.835 1.779 52.029", "N -2.022 3.577 52.020", "N 2.199 6.006 52.019", "N 3.236 3.788 53.620", "Si 4.842 3.139 53.479", "Si 2.994 5.503 53.480", "Si 1.870 2.722 53.487", "N 4.684 1.425 53.425", "N -3.141 6.222 53.433", "N 0.465 3.716 53.435", "H 5.633 3.572 54.653", "H 2.220 5.972 54.652", "H 1.851 1.821 54.662", "H 4.389 0.978 54.283", "H -2.613 6.195 54.295", "H 0.223 4.189 54.295", "Si 3.543 6.664 39.200", "Si 0.975 2.722 39.254", "Si 5.739 2.495 38.963", "N -0.407 1.718 38.960", "N 4.569 1.229 38.978"]}, "notes_on_the_results": {"warnings": ["The doped cell has a partly filled band. So its step includes the band bending in Si by any carriers that balance the dopant's charge, and isn't a change in the band offset."]}, "run_times": ["r²SCAN relaxation in our DFT code, 35 runs (165 to 166 atoms): 102 to 1,022 s each on 16 vCPUs (AMD EPYC).", "search of the dopant's sites with the learned potential PET-MAD (165 atoms): 650 s on 16 vCPUs (Intel Xeon).", "r²SCAN single point in our DFT code, 18 runs (2 to 165 atoms): 4 to 306 s each on 16 vCPUs (AMD EPYC).", "r²SCAN single point in our DFT code, 2 runs (165 atoms): 274 to 462 s each on 32 vCPUs (AMD EPYC).", "HSE06 single point in our DFT code, 4 runs (165 atoms): 73 to 178 s each on 16 vCPUs (AMD EPYC).", "HSE06 single point in our DFT code, 2 runs (165 atoms): 135 to 142 s each on 32 vCPUs (AMD EPYC).", "r²SCAN relaxation in our DFT code, 3 runs (660 atoms): 314 to 569 s each on 60 vCPUs (AMD EPYC).", "r²SCAN single point in our DFT code, 3 runs (660 atoms): 278 to 485 s each on 60 vCPUs (AMD EPYC, Intel Xeon).", "r²SCAN band edges of a bulk crystal in our DFT code, 4 runs (2 to 14 atoms): 4 to 10 s each on 16 vCPUs (AMD EPYC).", "HSE06 band edges of a bulk crystal in our DFT code, 2 runs (2 to 14 atoms): 6 to 14 s each on 16 vCPUs (AMD EPYC)."]}